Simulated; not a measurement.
{"formula": "Nb2Rh5Ga", "space_group": "Pbam", "property": "relaxed structure and formation energy", "method": {"name": "r²SCAN", "program": "dft", "known_error": "On alloys and other crystals with few anions or none in our tests, it missed measured formation enthalpies by 0.05 eV per atom and volumes by 1.5% on average. Its competing phases and elements may have used any of our builds. Put on one zero, their energies agreed within 0.13 meV per atom in nine of ten, but about one magnetic run in fifty ended in another state."}, "notes": ["A learned potential took the relaxation's first steps, and DFT finished it. No distortion of lower symmetry was looked for, except any that an order of spins or orbitals brings, so the crystal may be unstable against one.", "The hull is built from a list of measured and predicted phases of these elements, in the same method. Most of those were relaxed by a learned potential and then loosely by DFT, which in a few left the potential's cell as it was.", "In our tests the cohesive energies of 22 transition metals missed by 0.4 eV per atom on average, and a compound carries its elements' errors in proportion.", "The states at the Fermi level are averaged over about 0.1 eV.", "A label such as Rh1 counts that element's sites, in the structure's order.", "The formation energy is relative to bcc Nb, fcc Rh and α-Ga.", "Our list of phases has no other structure of this formula, so none was compared."], "values": {"formation_energy_eV_per_atom": -0.647, "energy_above_hull_meV_per_atom": 0, "cohesive_energy_eV_per_atom": 6.01, "band_gap_eV": 0.0, "states_at_fermi_level_per_eV_per_atom": 0.18, "unenhanced_sommerfeld_coefficient_mJ_per_K2_per_mol_of_atoms": 0.43, "density_g_per_cm3": 10.96, "volume_Å3_per_atom": 14.58, "magnetic_order": "none", "dimensions_of_bonding": 3, "is_polar": false, "nearest_neighbours_Å": {"Rh–Ga": 2.57, "Nb–Rh": 2.67}, "neighbours": {"Nb": "10 Rh at 2.67 to 2.82 Å and 2 Ga at 3.02 Å [cuboctahedron]", "Rh1": "4 Nb at 2.70 Å, 2 Ga at 2.73 Å and 6 Rh (2 at 2.75 and 4 at 2.84 Å) [cuboctahedron]", "Rh2": "2 Ga at 2.57 Å, 4 Nb (2 at 2.67, 1 at 2.76 and 1 at 2.82 Å) and 6 Rh at 2.84 Å", "Rh3": "1 Ga at 2.65 Å, 4 Nb (2 at 2.67 and 2 at 2.71 Å) and 7 Rh (2 at 2.73, 1 at 2.75 and 4 at 2.84 Å) [cuboctahedron]", "Ga": "8 Rh (4 at 2.57, 2 at 2.65 and 2 at 2.73 Å) and 4 Nb at 3.02 Å [cuboctahedron]"}, "shortest_distances_of_other_pairs_Å": {"Nb–Nb": 3.61, "Ga–Ga": 3.99}, "lowest_mixture_of_other_formulas": [{"formula": "NbRh3", "space_group": "P6_3/mmc", "share_of_atoms": 0.5, "formation_energy_eV_per_atom": -0.582, "structure_is_from": "the Materials Project"}, {"formula": "Rh2NbGa", "space_group": "I4/mmm", "share_of_atoms": 0.5, "formation_energy_eV_per_atom": -0.687, "structure_is_from": "Alexandria"}], "energy_above_that_mixture_meV_per_atom": -12}, "structure": {"cell": {"a": 5.454, "b": 10.72, "c": 3.99}, "sites": [["Nb", "4g", 0.1876, 0.1398, 0], ["Rh", "2b", 0, 0, 0.5], ["Rh", "4g", 0.2006, 0.3891, 0], ["Rh", "4h", 0.0605, 0.7453, 0.5], ["Ga", "2d", 0, 0.5, 0.5]], "relaxed_in": "r²SCAN", "before_relaxation": {"source": "a calculated one from the Alexandria database", "space_group": "Pbam", "cell": {"a": 5.505, "b": 10.819, "c": 4.033}, "sites": [["Nb", "4g", 0.1879, 0.1399, 0], ["Rh", "2b", 0, 0, 0.5], ["Rh", "4g", 0.2006, 0.3889, 0], ["Rh", "4h", 0.0585, 0.7457, 0.5], ["Ga", "2d", 0, 0.5, 0.5]]}}, "notes_on_the_results": {"notes": ["The relaxed crystal is itself among the listed phases, one from Alexandria.", "No lower state came from starting with parallel spins.", "It has no gap, as the valence and conduction bands overlap, by at least 0.40 eV."]}, "run_times": {"relaxation_and_ground_state": ["The learned potential PET-MAD, first guess at the structure, which DFT may not use (16 atoms): 12 s on 4 vCPUs (Intel Xeon).", "r²SCAN single point, 2 runs (16 atoms): 14 s (140 k-points, light settings) and 22 s (48 k-points, spin-polarised) on 4 vCPUs (Intel Xeon).", "r²SCAN single point, 3 runs (16 atoms): from 13 s (140 k-points, spin-polarised, light settings) to 24 s (378 k-points) on 16 vCPUs (Intel Xeon), summing to 52 s.", "r²SCAN relaxation (16 atoms, 180 k-points, 6 steps): 21 s on 16 vCPUs (Intel Xeon).", "r²SCAN single point with band energies, 4 runs (16 atoms, 192 k-points): from 13 s (bands at 24 k-points) to 59 s (bands at 564 k-points) on 16 vCPUs (Intel Xeon), summing to 1.9 min.", "Together these used 53 vCPU-minutes."]}}